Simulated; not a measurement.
{"formula": "CsNaBr2", "space_group": "P4/nmm", "property": "band gap", "method": {"name": "HSE06, without phonons or spin–orbit coupling, but for the values that name the coupling", "program": "dft"}, "structure": {"origin_choice": 2, "cell": {"a": 5.36, "c": 10.301}, "sites": [["Cs", "2c", 0.25, 0.25, 0.3033], ["Na", "2c", 0.25, 0.25, 0.9112], ["Br", "2a", 0.75, 0.25, 0], ["Br", "2c", 0.25, 0.25, 0.6454]], "relaxed_in": "r²SCAN+rVV10", "starting_structure": "a calculated one from the Alexandria database"}, "values": {"band_gap_eV": 5.33, "gap_type": "indirect", "valence_top_at": "M", "conduction_bottom_at": "Γ", "least_direct_gap_eV": 5.43, "least_direct_gap_at": "Γ", "band_gap_with_spin_orbit_eV": 5.24}, "ground_state": {"method": "r²SCAN+rVV10", "program": "dft", "energy_above_hull_meV_per_atom": 55, "band_gap_eV": 4.76, "magnetic_order": "none"}, "notes_on_the_results": {"notes": ["The gap with spin–orbit coupling is HSE06's, less the 0.09 eV that the coupling takes from the gap in r²SCAN on this structure.", "In r²SCAN the coupling makes the gap direct."], "on_the_method": {"known_error": "In our tests on ten ionic halides to which it gave 4 to 6 eV, HSE06 was 1.1 to 2.6 eV narrower than the measured band gap."}}, "run_times": {"this_property": ["HSE06 single point with band energies (8 atoms, 18 k-points, bands at 4 k-points): 9 s on 16 vCPUs (Intel Xeon).", "r²SCAN single point, 2 runs (8 atoms): 7 s (36 k-points) and 9 s (128 k-points) on 4 vCPUs (Intel Xeon).", "r²SCAN single point with band energies, 3 runs (8 atoms, 36 k-points): from 7 s (bands at 5 k-points) to 13 s (bands at 43 k-points) on 4 vCPUs (Intel Xeon), summing to 29 s.", "r²SCAN+SOC single point with band energies (8 atoms, 36 k-points, with a search for the band edges over many further k-points): 5 s on 16 vCPUs (Intel Xeon).", "Together these used 6.7 vCPU-minutes.", "Of these, the runs added for a study of the band edges with spin–orbit coupling (methods run: r²SCAN, r²SCAN+SOC) used 4.3 vCPU-minutes.", "A calculation may also rest on runs that weren't added for it."]}}